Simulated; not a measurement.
{"formula": "Mg3Au2", "space_group": "P-3m1", "property": "optical response and colour of a metal", "method": {"name": "r²SCAN", "program": "dft", "known_error": "In our tests on 21 metals, its reflectance near 633 nm missed the measured one by 4 percentage points in the median, but by 19 to 28 in copper, TiN and AuAl₂, and in an earlier test by 38 in VN."}, "notes": ["The spectrum is that of independent particles, without local fields or spin–orbit coupling. The free electrons' damping isn't calculated, but taken as 0.1 eV. The transitions between bands are smeared by 0.1 eV, and their lifetimes, which would smooth peaks and dips, are left out.", "A reflectance is a flat surface's at normal incidence, and the colour is that of its mirror reflection in daylight. They and ε are means over polarisations. The film is free-standing and has that mean ε, and the sunlight is AM1.5G. The sphere is far smaller than the wavelength, and a value for a range is a mean over photon energy. The dip is the lowest clear local minimum from 390 to 750 nm, and its place is only rough.", "r²SCAN puts the filled d bands of Au too high, so any transitions from them begin too low, in a true metal by some tenths of an eV.", "The lowest plasmon is taken as the first energy at which ε₁ rises through zero with an ε₂ under 2, or under 5 if that zero is sharp. The strongest peak of energy loss can lie far higher. Over 8 eV ε₁ often grazes zero, so the plasmon can be many eV wide, and another zero could have counted. Its energy hasn't been tested against measurement."], "caution": "The crystal's structure or ground state is in some doubt; see the notes after the results.", "values": {"unscreened_plasma_energy_of_free_electrons_eV": 6.51, "least_unscreened_plasma_energy_over_polarisations_eV": 5.99, "polarisation_of_plasmon_and_onset": "across c", "lowest_plasmon_eV": 8.8, "interband_onset_eV": null, "reflectance_percent": {"450 nm": 66, "550 nm": 70, "633 nm": 61, "650 nm": 60}, "permittivity_at_633_nm": {"ε1": -5.5, "ε2": 23}, "dip_in_reflectance": {"wavelength_nm": 720, "reflectance_percent": 58}, "interband_ε2": {"0.5 eV": 27, "0.75 eV": 19, "1 eV": 13, "1.25 eV": 25, "1.5 eV": 14, "2 eV": 23, "3 eV": 7.8, "5 eV": 3.8}, "plasmonic_quality_−ε1/ε2_at_633_nm": 0.24, "colour_CIELAB": {"L*": 86, "a*": -6, "b*": 1, "C*": 6}, "sunlight_absorbed_by_an_opaque_piece_percent": 31, "daylight_through_a_10_nm_film_percent": 21, "width_of_hyperbolic_range_eV": 0.0, "absorption_of_a_small_sphere_in_water_um2_per_um3": {"400 to 700 nm": 17, "700 to 1350 nm": 5.9}, "mean_interband_ε2_from_800_to_2500_nm": 19}, "structure": {"cell": {"a": 4.54, "c": 5.589}, "sites": [["Mg", "1a", 0, 0, 0], ["Mg", "2d", "1/3", "2/3", 0.3468], ["Au", "2d", "1/3", "2/3", 0.8363]], "relaxed_in": "r²SCAN", "starting_structure": "a calculated one from the Alexandria database"}, "ground_state": {"method": "r²SCAN", "program": "dft", "energy_above_hull_meV_per_atom": 12, "magnetic_order": "none"}, "notes_on_the_results": {"notes": ["The free electrons' plasma energy is 6.51 eV (6.7 across c and 6.0 along c). The plasmon is given for light polarised across c, where the crystal conducts best. With the transitions between bands, the lowest plasmon lies at 8.80 eV, where that polarisation's ε₁ rises through zero and ε₂, with the free electrons' part, is 1.4.", "Up to 8 eV, the mean ε₂ of the transitions between bands has local peaks of 25 at 1.2 eV, 23 at 2.0 eV and 5.3 at 4.6 eV. For light polarised across c, the ε₂ of the transitions between bands is already over 1 at 0.3 eV, the lowest energy that is looked at, so no onset is given. A clear window, in which it stays under 1 just above the plasmon, is looked for only where the plasmon lies under 5 eV.", "At 633 nm, depending on the polarisation, it reflects 63% across c and 58% along c, a contrast of 5 points.", "Between 0.5 and 5 eV, a small sphere of it in water absorbs with its most prominent peak at 4.06 eV, where its cross-section for each volume is 125 μm² per μm³ and ε is −2.9 + 3.2i for the polarisation that absorbs most. The sphere's plasmon needs ε₁ near −3.5 and a small ε₂.", "The remaining notes are on the crystal's structure and ground state.", "Learned potentials relaxed some other structures of this formula and put them higher, and DFT didn't calculate them, so one may still be lower."]}, "run_times": {"this_property": ["r²SCAN single point with independent-particle optics (5 atoms, 800 k-points, 30 empty bands): 24 min on 4 vCPUs (AMD EPYC)."]}}